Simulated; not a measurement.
{"formula": "Gd4BCl5", "space_group": "C2/m", "property": "band gap", "method": {"name": "HSE06, without phonons or spin–orbit coupling", "program": "dft", "known_error": "In our tests HSE06 left no gap in two magnets that are measured to have one of about 1 eV or more."}, "notes": ["The calculation keeps the crystal's symmetry, so it could miss a gap that needs orbitals or charges to order, or atoms to pair.", "The remaining notes are on the crystal's structure and ground state.", "Without a U, r²SCAN+rVV10 can turn an insulating oxide or halide with moments into a metal."], "caution": "The crystal's structure or ground state is in some doubt; see the notes after the results.", "structure": {"cell": {"a": 17.156, "b": 3.846, "c": 7.83, "beta": 105.02}, "sites": [["Gd", "4i", 0.1512, 0, 0.0878], ["Gd", "4i", 0.501, 0, 0.2221], ["B", "2a", 0, 0, 0], ["Cl", "2c", 0, 0, 0.5], ["Cl", "4i", 0.3289, 0, 0.1627], ["Cl", "4i", 0.3301, 0, 0.6518]], "relaxed_in": "r²SCAN+rVV10", "starting_structure": "a calculated one from the Open Quantum Materials Database"}, "values": {"band_gap_eV": 0.0}, "ground_state": {"method": "r²SCAN+rVV10", "program": "dft", "energy_above_hull_meV_per_atom": 0, "band_gap_eV": 0.0, "magnetic_order": "antiferromagnetic"}, "notes_on_the_results": {"notes": ["The bands touch, cross or nearly do, so any gap is under 0.05 eV.", "The band edges aren't followed once the gap has closed, so how far the bands overlap or have crossed is unknown.", "The remaining notes are on the crystal's structure and ground state.", "r²SCAN+rVV10 can choose the wrong magnetic order in a metal."]}, "run_times": {"this_property": ["HSE06 single point with band energies, 2 runs (20 atoms, 48 k-points, bands at 8 k-points, spin-polarised): 2.1 min each on 32 vCPUs (Intel Xeon).", "PBEsol+U single point, 2 runs (20 atoms, 12 k-points, spin-polarised): 9 to 23 s each on 4 vCPUs.", "PBEsol+U search for the lowest filling of the orbitals (20 atoms, 12 k-points, spin-polarised, light settings): 63 s on 4 vCPUs (AMD EPYC).", "Together these used 2.4 vCPU-hours."]}}